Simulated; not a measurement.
{"formula": "Sr2SnO2Se2", "space_group": "C2/m", "property": "Mössbauer parameters", "of": {"nucleus": "119Sn"}, "method": {"name": "r²SCAN", "program": "dft", "known_error": "In our tests its isomer shifts missed 27 measured ones by 0.12 mm/s on average, and its splittings were typically a quarter off, and too large for tin(II)."}, "notes": ["The parameters are for atoms at rest. Velocities are for the γ ray of 23.87 keV. The splitting has the sign of eQVzz, for the excited level's tabulated quadrupole moment Q of −132 mb (Stone, IAEA, INDC(NDS)-0833, 2021).", "The isomer shift is against CaSnO₃ or SnO₂, from the density at the nucleus by a straight line that is fitted to the measured shifts of 27 sites. How well it ranks similar crystals hasn't been tested.", "Spin–orbit coupling is left out, which can move the gradients at and beside Sn. In our tests it moved some heavy elements' by next to nothing, and Bi's in Bi₂Se₃ by over half.", "The remaining notes are on the crystal's structure and ground state.", "The gap in r²SCAN is typically 20 to 30% too narrow, by our tests."], "structure": {"cell": {"a": 12.192, "b": 3.949, "c": 7.311, "beta": 121.05}, "sites": [["Sr", "4i", 0.1924, 0, 0.7427], ["Sn", "2a", 0, 0, 0], ["O", "4i", 0.1818, 0, 0.0746], ["Se", "4i", 0.4458, 0, 0.6969]], "relaxed_in": "r²SCAN", "starting_structure": "a calculated one from the Alexandria database"}, "values": {"sites": {"Sn": {"isomer_shift_mm_per_s": 0.9, "quadrupole_splitting_mm_per_s": 1.97, "Vzz_1e21_V_per_m2": -23.8, "asymmetry": 0.01, "Vzz_axis": "towards a neighbouring O"}}}, "ground_state": {"method": "r²SCAN", "program": "dft", "energy_above_hull_meV_per_atom": 62, "magnetic_order": "none"}, "notes_on_the_results": {"notes": ["By Löwdin's projections, Sn's valence shell holds 1.01 s and 1.76 p electrons, of which the p orbital along the axis of Vzz holds 0.52 electrons, and the two across it 0.62 each on average. These counts move charge from anions to cations, so they compare only between sites with like neighbours, and to about 0.03 electron. In our tests an imbalance of under 0.2 electron followed the gradient poorly. In a few test crystals an s electron was worth about +3.6 mm/s of shift, and a p electron −0.4."]}, "run_times": {"this_property": ["r²SCAN single point with electric field gradients (7 atoms, 288 k-points): 11 s on 4 vCPUs (AMD EPYC).", "r²SCAN single point (7 atoms, 288 k-points): 13 s on 4 vCPUs (AMD EPYC).", "Together these used 96 vCPU-seconds."]}}